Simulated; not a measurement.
{"formula": "GdNi2Ga3", "space_group": "P6/mmm", "property": "Mössbauer parameters", "of": {"nucleus": "155Gd"}, "method": {"name": "r²SCAN", "program": "dft", "known_error": "In our tests its isomer shifts missed 17 measured ones by 0.02 mm/s on average, of a range of 0.7."}, "notes": ["The parameters are for atoms at rest. Velocities are for the γ ray of 86.5 keV. The coupling is eQVzz, for the ground level's tabulated quadrupole moment Q of +1270 mb (Stone, IAEA, INDC(NDS)-0833, 2021).", "The isomer shift is against a source in SmPd₃, from the density at the nucleus by a straight line that is fitted to the measured shifts of 17 sites. Thirteen of those sites are in closely related silicides, and none is in an oxide. In our tests on three metals, Vzz was 0.4 to 1.6 times the measured one.", "Spin–orbit coupling is left out, which can move the gradients at and beside Gd. In our tests it moved some heavy elements' by next to nothing, and Bi's in Bi₂Se₃ by over half.", "The gradients are those of the magnetic state, whose order, uneven filling of the orbitals or slight distortion can give a site a gradient or an asymmetry that the structure's symmetry forbids.", "The remaining notes are on the crystal's structure and ground state.", "r²SCAN can choose the wrong magnetic order in a metal."], "structure": {"cell": {"a": 5.206, "c": 3.97}, "sites": [["Gd", "1a", 0, 0, 0], ["Ni", "2c", "1/3", "2/3", 0], ["Ga", "3g", 0.5, 0, 0.5]], "relaxed_in": "r²SCAN", "starting_structure": "a calculated one from the Open Quantum Materials Database"}, "values": {"sites": {"Gd": {"isomer_shift_mm_per_s": 0.5, "quadrupole_coupling_mm_per_s": 5.59, "Vzz_1e21_V_per_m2": 12.7, "asymmetry": 0.01, "Vzz_axis": "along c"}}}, "ground_state": {"method": "r²SCAN", "program": "dft", "energy_above_hull_meV_per_atom": 8, "magnetic_order": "antiferromagnetic"}, "notes_on_the_results": {"notes": ["No hyperfine field is given, since in our tests at Eu and Gd its contact part was 3 to 8 times the whole measured field."]}, "run_times": {"this_property": ["r²SCAN single point with electric field gradients, 2 runs (12 atoms, spin-polarised): 32 s (448 k-points) and 71 s (990 k-points) on 16 vCPUs (Intel Xeon)."]}}